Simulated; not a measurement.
{"formula": "KNaZnO2", "space_group": "C2/c", "property": "spin–orbit splittings at the band edges", "method": {"name": "r²SCAN with spin–orbit coupling", "program": "dft", "known_error": "In our tests on 11 semiconductors with no atom heavier than tellurium, r²SCAN's split-off energies were typically 5% under the measured ones (in Carrier and Wei, arXiv:cond-mat/0403409), while its gaps are usually too narrow, and its spin splittings have had only one test against measurement (Sakano et al., arXiv:1205.3005)."}, "notes": ["The bands, and so the gap, were made self-consistent with spin–orbit coupling, with no atom moved.", "The crystal has an inversion, which with time reversal keeps every level twofold, so no band's spins are split.", "The remaining notes are on the crystal's structure and ground state.", "A measured crystal that otherwise matches it is reported with a distortion to a lower symmetry, which the calculated one lacks.", "The gap of an oxide of Zn, Cd, In or tetravalent Sn in r²SCAN is often half the real one."], "values": {"r²SCAN_gap_without_the_coupling_eV": 2.39, "r²SCAN_gap_with_the_coupling_eV": 2.39, "valence_top_at": "Γ", "conduction_bottom_at": "Γ", "valence_spin_splitting_meV": 0, "valence_spin_splitting_coefficient_α_eV_Å": 0, "conduction_spin_splitting_meV": 0, "conduction_spin_splitting_coefficient_α_eV_Å": 0}, "structure": {"cell": {"a": 6.986, "b": 9.611, "c": 5.514, "beta": 126.23}, "sites": [["K", "4e", 0, 0.1254, 0.25], ["Na", "4e", 0, 0.7711, 0.25], ["Zn", "4e", 0, 0.4901, 0.25], ["O", "8f", 0.181, 0.3925, 0.1326]], "relaxed_in": "r²SCAN", "starting_structure": "a measured one from the Crystallography Open Database"}, "ground_state": {"method": "r²SCAN", "program": "dft", "energy_above_hull_meV_per_atom": 0, "magnetic_order": "none"}, "notes_on_the_results": {"notes": ["Without the coupling, neither edge is a threefold level that lies clear of the other bands, so no split-off energy is given.", "The remaining notes are on the crystal's structure and ground state.", "The crystal's relaxation began in space group P2_1/c with 20 atoms in the primitive cell, and ended within 0.03 Å of the higher symmetry of space group C2/c."]}, "run_times": {"this_property": ["r²SCAN+SOC single point with band energies (10 atoms, 60 k-points, with a search for the band edges over many further k-points): 11 s on 16 vCPUs (AMD EPYC)."]}}